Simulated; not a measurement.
{"formula": "Cs3CaHg2F9", "space_group": "P-3m1", "property": "refractive index and optical absorption", "method": {"name": "r²SCAN by independent particles, moved to HSE06's gap, without excitons, local fields, phonons or spin–orbit coupling", "program": "dft", "known_error": "In our tests on 54 crystals with direct gaps over 1.2 eV, it missed the refractive index measured below the gap by 3% on average, while Abbe numbers were about a quarter too high, and absorption near the edge was often only half the measured."}, "notes": ["If p, d or f levels of Hg form a band edge, spin–orbit coupling mixes them, which can brighten a weak or forbidden transition, though not one that parity forbids, and can shrink the spread between polarisations.", "The onsets rest on HSE06's gap, which is too narrow in such halides, and leave out excitons, which lower a real edge and so take back part of that error. In our tests on five, that gap lay from 1.5 eV under the measured edge of absorption to 0.3 above it.", "The remaining notes are on the crystal's structure and ground state.", "The gap of a halide in r²SCAN is typically 25 to 35% too narrow, by our tests.", "With spin–orbit coupling a gap in r²SCAN is usually too narrow, so it needn't be nearer the real one than the gap without."], "caution": "Some of these results are doubtful; see the notes after them.", "values": {"refractive_index_at_long_wavelengths": 1.61, "electronic_permittivity": 2.58, "refractive_index_at_589_nm": 1.62, "refractive_index_at_589_nm_by_polarisation": {"across c": 1.63, "along c": 1.62}, "birefringence_at_long_wavelengths": 0.003, "birefringence_at_589_nm": 0.005, "abbe_number": 44, "onset_of_direct_absorption_at_1_per_μm_eV": 4.23, "onset_above_band_gap_eV": 0.19, "onset_of_direct_absorption_at_10_per_μm_eV": 5.9, "direct_absorption_at_589_nm_per_μm": 0, "efficiency_of_an_ideal_solar_cell_0.5_μm_thick_by_direct_absorption_percent": 0.0}, "structure": {"cell": {"a": 6.449, "c": 7.905}, "sites": [["Cs", "1a", 0, 0, 0], ["Cs", "2d", "1/3", "2/3", 0.3274], ["Ca", "1b", 0, 0, 0.5], ["Hg", "2d", "1/3", "2/3", 0.8278], ["F", "3e", 0.5, 0, 0], ["F", "6i", 0.1638, 0.8362, 0.6632]], "relaxed_in": "r²SCAN", "starting_structure": "a calculated one from the Alexandria database"}, "ground_state": {"method": "r²SCAN", "program": "dft", "energy_above_hull_meV_per_atom": 0, "magnetic_order": "none"}, "notes_on_the_results": {"notes": ["Every transition is moved up by 1.27 eV, which makes the least direct gap 4.05 eV, as in HSE06. That is also its band gap, to within 0.02 eV.", "The transition across r²SCAN's least direct gap, at Γ, is weak: its Kane energy 2|p|²/m is 0.34 eV, as a mean over polarisations (0.52 across c and 0.00 along c). That is summed over the 2 transitions within about 0.03 eV of the lowest. The first transition at that point whose mean Kane energy is 1 eV or more lies 1.65 eV higher.", "Some polarisation reaches 1 per μm at 4.15 eV, and at 5.48 eV all of them do, a spread of 1.33 eV. By axis, it is first reached at 4.15 eV across c and 5.48 eV along c.", "Up to 11 eV, the mean ε₂, smoothed by 0.1 eV, has peaks of 1.7 at 6.5 eV, 1.5 at 7.4 eV and 0.62 at 9.0 eV.", "Spin–orbit coupling, which is left out, narrows the least direct gap by 0.11 eV, and may move the onsets by as much."]}, "run_times": {"this_property": ["HSE06 single point with band energies (15 atoms, 36 k-points, bands at 3 k-points): 31 s on 16 vCPUs (Intel Xeon).", "r²SCAN single point with independent-particle optics (15 atoms, 72 k-points, 131 bands, k·p interpolation between the k-points): 2.2 min on 4 vCPUs (Intel Xeon).", "r²SCAN single point with independent-particle optics (15 atoms, 72 k-points, 1 k-point for the optics, 32 empty bands): 37 s on 4 vCPUs (Intel Xeon).", "Together these used 20 vCPU-minutes."]}}